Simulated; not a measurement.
{"material": "perovskite BaTiO₃ with 2 Er for Ti and 1 O vacancy in 8 formula units, in the lowest arrangement found, stress-free", "wanted": "its permittivity, soft modes and gap, as a capacitor's dielectric", "series": ["perovskite ATiO₃ with 2 Er for Ti and 1 O vacancy in 8 formula units, in the lowest arrangement found, stress-free: A changes", "perovskite BaTiO₃ with 2 M for Ti and 1 O vacancy in 8 formula units, in the lowest arrangement found, stress-free: M changes", "perovskite BaMO₃ with 2 Er for M and 1 O vacancy in 8 formula units, in the lowest arrangement found, stress-free: M changes"], "method": "Plane-wave PAW DFT in VASP 6.6.1 (a patched build, r10), at 0 K and without spin, in a neutral periodic cell, Ba₈Ti₆Er₂O₂₃. It has a cutoff of 600 eV, mostly the GW potentials, a correction for Pulay stress, and 8 k-points, moved a quarter of a step off Γ. The 4f shell of Er is held in the core. The learned potential PET-MAD relaxed all 11 distinct arrangements of the added and missing atoms. It then searched for distortions from 188 shaken starts, and PBEsol relaxed its lowest minimum. The arrangements had two searches, of which the second and longer favoured symmetric ones, and replaced the first only if PBEsol put it 3 meV per formula unit lower. Each functional relaxed the atoms and the lattice itself, and went on downhill wherever a vibration at Γ was unstable, alone or with a strain, whose stiffness was taken from the learned potential. So only distortions with this cell's period were tried. PBEsol then relaxed the cell again from forms in which some or all of its oppositely polarised chains of octahedra were made parallel. The other functionals relaxed PBEsol's lowest too, and each kept its own lowest. Force constants are by central differences: along all 114 directions in PBEsol, and along the soft and polar ones (18 in r²SCAN+rVV10 and 18 in the LDA) in the others, with PBEsol's between the rest. Optical permittivities and Born charges are by perturbation theory, which VASP doesn't have for meta-GGAs. So each permittivity that is labelled r²SCAN+rVV10 has that functional's structure and forces, but PBEsol's optical part and Born charges on that structure. For fields of 1 MV/cm, the atoms are relaxed at fixed strain under the field's forces on their zero-field Born charges, with the symmetry that the field leaves. Gaps are on a finer mesh through Γ. A hybrid's is for the r²SCAN+rVV10 structure, as PBEsol's gap there plus the hybrid's change from it on a coarse mesh. The dielectric-dependent hybrid is PBE0 with its share of exact exchange set to 1 over PBEsol's mean optical permittivity there.", "definitions": "Permittivities are relative and at fixed strain, for one domain with classical ions at 0 K, and have no part from moving walls, hopping defects or carriers. a, b and c are the conventional axes of the ideal perovskite structure, as this cell deforms them. Where it shears them, values along a, b and c are along the three perpendicular directions that lie nearest to them. A mean is a third of the trace. A numerical range is for every force constant being 0.1 eV/Å² stiffer or softer, and a permittivity is given as over a value where a direction that carries a dipole is too flat to resolve. The permittivity between two fields is the change in electric displacement over the change in field, each applied to the relaxed cell. An axis's soft mode is the lowest transverse vibration that gives at least a tenth of the ions' permittivity along it, or else the one that gives most. Where several give about a tenth, a slight change in the forces can change which that is. A negative frequency is an imaginary one. A polar distortion is one that allows a polarisation which the ions on their ideal sites wouldn't, and may be only a dopant's off-centring. Shifts are from the nearest ideal sites, less the anions' mean shift. Their polarisation has no part from the electrons, and includes that of the atoms that move around a dopant or vacancy, which isn't ferroelectricity. Space groups hold within 0.012 Å, and coordinations are Hoppe's effective ones. A cell's framework is the bonds of the cations on Ti's sites, up to 1.3 times each one's mean length. The cell counts as its phase while it keeps most of the ideal framework's bonds, gains few others, and keeps roughly its shape, so it may be tilted, distorted, or rebuilt around a dopant.", "known_errors": ["Against measurements, where the first method is judged by marks that were set beforehand. In these checks alone, a cell with any polar distortion counts as having a 1/ε of 0, since none of the measured crystals is ferroelectric.", "1/ε of titanates and KTaO₃ at room temperature, in r²SCAN+rVV10, PBEsol and the LDA: 5 values are off by a mean 46%, 61% and 32%, or with signs −43%, −61% and −12% (mark 20%). That misses. Scored again afterwards, with each polar cell's own permittivity: 5 values are off by a mean 36%, 42% and 32%, or with signs −33%, −41% and −12%.", "1/ε of rutile, titanates and BaZrO₃ under 50 K, in r²SCAN+rVV10, PBEsol and the LDA: 6 values are off by a mean 32%, 49% and 31%, or with signs −27%, −49% and −2.7% (mark 20%). That misses.", "1/ε between undoped oxides or their axes, in r²SCAN+rVV10, PBEsol and the LDA: 20 changes are off by 23%, 24% and 26% of their mean size (mark 50%); the sign is right in 20, 20 and 20 of 20 (mark 80%). That passes. Scored again afterwards, with each polar cell's own permittivity: 20 changes are off by 24%, 26% and 26% of their mean size; the sign is right in 20, 19 and 20 of 20.", "1/ε with doping or alloying, in rutile, perovskites and MgO, where Al in rutile has only a sign, in r²SCAN+rVV10, PBEsol and the LDA: 7 changes are off by 132%, 122% and 136% of their mean size (mark 50%); the sign is right in 8, 5 and 7 of 10 (mark 80%). That misses. Scored again afterwards, with each polar cell's own permittivity: 7 changes are off by 62%, 72% and 63% of their mean size; the sign is right in 8, 6 and 7 of 10.", "Whether a crystal, alloy or strained film is ferroelectric when cold, in r²SCAN+rVV10, PBEsol and the LDA: it's right in 17, 15 and 17 of 19 (mark 80%). That passes.", "SrTiO₃'s permittivity between ±1 MV/cm at room temperature, from a fit that is probably extrapolated, and which of two directions in rutile a field lowers more, in r²SCAN+rVV10, PBEsol and the LDA: 1 value is off by 39%, 54% and 17%, or with signs 39%, 54% and 17% (mark 30%); the sign is right in 1, 1 and 1 of 1 (mark 100%). That misses.", "Undoped oxides' soft modes at room temperature, in r²SCAN+rVV10, PBEsol and the LDA: 11 values are off by a mean 17%, 27% and 15%, or with signs −14%, −27% and −9% (mark 15%). That misses.", "Undoped oxides' lattice constants at room temperature, in r²SCAN+rVV10, PBEsol and the LDA: 12 values are off by a mean 0.2%, 0.3% and 1.2%, or with signs −0.2%, −0.3% and −1.2% (mark 0.5%). That passes.", "Undoped oxides' optical permittivity, which for the first method is PBEsol's on its structure, in r²SCAN+rVV10, PBEsol and the LDA: 7 values are off by a mean 15%, 16% and 15%, or with signs 15%, 16% and 15% (mark 10%). That misses.", "Undoped oxides' gaps, mostly optical ones, in HSE06, the dielectric-dependent hybrid, r²SCAN+rVV10, PBEsol and the LDA: 18 values are off by a mean 8%, 6%, 29%, 42% and 40%, or with signs −2.6%, 3.0%, −29%, −42% and −40% (mark 10%); 11 changes are off by 38%, 20%, 38%, 48% and 43% of their mean size (mark 50%); the sign is right in 10, 11, 10, 9 and 10 of 11 (mark 80%). That passes.", "A ferroelectric cell's permittivity is that of one frozen domain. So a dopant or strain that makes it more polar can lower it here, and yet raise it at room temperature, by bringing the Curie point nearer. No such permittivity has a check against measurements.", "A finer k-mesh moved a soft mode's force constant by up to 0.1 eV/Å² in rutile, anatase and SrTiO₃, which is about 3% of a permittivity of 100, and 30% of one of 1,000. Equivalent axes can differ by as much. Four cases were repeated whole on finer meshes, which moved their gaps by under 1%.", "In the first 63 repeats in Quantum ESPRESSO, with other potentials, PBEsol's 1/ε differed by a median 3%. Soft crystals differed more: KTaO₃'s permittivity was about 330 here and 2,500 there, and BaO's 109 and 75.", "A doped cell is one arrangement, and not an average over them. So the arrangement, and the cell's shape, can decide the sign of a change, and of a trend with the share.", "The learned potential slightly favours polar forms. Of the first 135 cells that were searched again from another seed, two ended lower, by 1 and 4 meV per formula unit. "], "static_permittivity_along_a_b_c": {"r²SCAN+rVV10": [25.7, 26.5, 25.7], "PBEsol": [28.2, 29.6, 28.2], "LDA": [29.9, 29.6, 29.7]}, "mean_static_permittivity": {"r²SCAN+rVV10": 26.0, "PBEsol": 28.6, "LDA": 29.7}, "principal_static_permittivities": {"r²SCAN+rVV10": [22.7, 27.0, 28.2], "PBEsol": [24.7, 30.1, 31.2], "LDA": [25.5, 30.6, 33.0]}, "optical_permittivity_along_a_b_c": {"PBEsol on the r²SCAN+rVV10 structure": [5.14, 5.01, 5.15], "PBEsol": [5.16, 5.03, 5.17], "LDA": [5.26, 5.09, 5.27]}, "along b (the most polarisable axis in PBEsol)": {"static_permittivity's_numerical_range": {"r²SCAN+rVV10": [26.1, 27.0], "PBEsol": [29.0, 30.3], "LDA": [29.1, 30.3]}, "permittivity_between_fields_of_±1_MV_per_cm": {"r²SCAN+rVV10": 26.6, "PBEsol": 29.7, "LDA": 29.9}, "polarisation_gained_in_each_field_uC_per_cm2": {"r²SCAN+rVV10": [2.32, 2.21], "PBEsol": [2.61, 2.47], "LDA": [2.68, 2.45]}, "energy_stored_in_each_field_J_per_cm3": {"r²SCAN+rVV10": [1.16, 1.1], "PBEsol": [1.31, 1.22], "LDA": [1.36, 1.21]}}, "soft_mode_along_a_b_c_per_cm": {"r²SCAN+rVV10": [170, 164, 169], "PBEsol": [160, 158, 160], "LDA": [166, 162, 165]}, "its_share_of_the_ions'_permittivity": {"r²SCAN+rVV10": [0.23, 0.1, 0.27], "PBEsol": [0.24, 0.11, 0.22], "LDA": [0.22, 0.15, 0.2]}, "the_cell's_lowest_and_highest_optical_vibration_per_cm": {"PBEsol": [76, 824]}, "gap_eV": {"r²SCAN+rVV10": 3.02, "PBEsol": 2.73, "LDA": 2.69, "HSE06": 4.17, "dielectric-dependent hybrid": 4.44}, "dielectric-dependent_hybrid's_share_of_exact_exchange": 0.196, "space_group": {"r²SCAN+rVV10": "P1, with a polar distortion", "PBEsol": "P1, with a polar distortion", "LDA": "P1, with a polar distortion"}, "a_b_c_A": {"r²SCAN+rVV10": [4.087, 4.113, 4.089], "PBEsol": [4.072, 4.101, 4.075], "LDA": [4.028, 4.067, 4.032]}, "angles_deg": {"r²SCAN+rVV10": [90.2, 90.1, 90.1], "PBEsol": [90.2, 90.1, 90.1], "LDA": [90.2, 90.1, 90.1]}, "volume_per_formula_unit_A3": {"r²SCAN+rVV10": 68.73, "PBEsol": 68.06, "LDA": 66.04}, "mean_polar_shift_of_Ti_along_a_b_c_A": {"r²SCAN+rVV10": [-0.117, -0.054, 0.117], "PBEsol": [-0.118, -0.056, 0.118], "LDA": [-0.105, -0.052, 0.105]}, "polarisation_of_the_ions'_shifts_by_formal_charges_uC_per_cm2": {"r²SCAN+rVV10": 17.1, "PBEsol": 17.8, "LDA": 16.3}, "mean_angle_at_the_anions_that_join_octahedra_deg": {"r²SCAN+rVV10": 170.5, "PBEsol": 170.1, "LDA": 170.5}, "what_explains_them_in_r²SCAN+rVV10": {"by_element": {"Ba": {"mean_bond_A": 2.877, "shortest_bond_A": 2.737, "coordination": 11.0, "largest_shift_A": 0.2, "mean_PBEsol_born_charge_along_a_b_c_e": [2.72, 2.85, 2.73]}, "Er": {"mean_bond_A": 2.214, "shortest_bond_A": 2.178, "coordination": 5.9, "largest_shift_A": 0.07, "mean_PBEsol_born_charge_along_a_b_c_e": [4.7, 4.91, 4.72]}, "Ti": {"mean_bond_A": 1.906, "shortest_bond_A": 1.819, "coordination": 4.6, "largest_shift_A": 0.27, "mean_PBEsol_born_charge_along_a_b_c_e": [5.47, 4.87, 5.47]}, "O": {"largest_shift_A": 0.34, "mean_PBEsol_born_charge_along_a_b_c_e": [-2.78, -2.69, -2.79]}}, "framework's_bonds": {"ideal": 46, "lost": 0, "new": 0}, "cations_on_the_sites_beside_each_anion_vacancy": ["Ti Ti"], "valence_edge": {"over_the_mean_potential_at_the_oxygen_cores_eV": 122.0, "elements'_shares": {"O": 0.99}}, "conduction_edge": {"over_the_mean_potential_at_the_oxygen_cores_eV": 125.02, "elements'_shares": {"Ti": 0.73, "O": 0.2, "Ba": 0.05}}}, "changes": {"from": "perovskite BaTiO₃, stress-free", "1000 over the mean static permittivity": {"r²SCAN+rVV10": 18.0, "PBEsol": 17.0, "LDA": 22.4, "methods_agree_on_the_sign": "yes"}, "the permittivity between fields of ±1 MV/cm along the most polarisable axis": {"r²SCAN+rVV10": -26.8, "PBEsol": -36.7, "LDA": -229.1, "methods_agree_on_the_sign": "yes"}, "the gap, in eV": {"r²SCAN+rVV10": 0.27, "PBEsol": 0.41, "LDA": 0.56, "HSE06": 0.3, "dielectric-dependent hybrid": 0.56, "methods_agree_on_the_sign": "yes"}}, "r²SCAN+rVV10_structure": {"cell_A": [[8.174, -0.007, -0.01], [-0.007, 8.225, -0.016], [-0.01, -0.016, 8.178]], "fractional_positions": {"Ba": "0.0047 0.9969 0.9952; 0.0041 0.9977 0.5122; 0.0054 0.4974 0.9943; 0.0041 0.4937 0.5114; 0.4863 0.9983 0.9947; 0.4867 0.9990 0.5126; 0.4902 0.5024 0.9965; 0.4917 0.4987 0.5093", "Er": "0.2503 0.2551 0.2498; 0.7502 0.7447 0.7495", "Ti": "0.2364 0.2368 0.7513; 0.2304 0.7503 0.2649; 0.2488 0.7374 0.7633; 0.7492 0.2245 0.2628; 0.7352 0.2485 0.7698; 0.7372 0.7745 0.2507", "O": "0.2563 0.2532 0.9831; 0.9746 0.2782 0.2433; 0.2560 0.9869 0.2445; 0.2562 0.2525 0.5160; 0.0097 0.2488 0.7500; 0.2499 0.0089 0.7498; 0.2500 0.7531 0.9899; 0.0027 0.7511 0.2490; 0.2539 0.5221 0.2443; 0.2491 0.7538 0.4914; 0.0169 0.7573 0.7441; 0.2504 0.5093 0.7495; 0.7509 0.2488 0.9975; 0.5279 0.2816 0.2431; 0.7486 0.9995 0.2511; 0.7513 0.2523 0.4836; 0.5087 0.2485 0.7509; 0.7552 0.0139 0.7438; 0.7572 0.7220 0.0250; 0.5163 0.7468 0.2487; 0.7575 0.7188 0.4723; 0.4840 0.7578 0.7441; 0.7558 0.4785 0.7464"}}, "run_times": ["a search with the learned potential PET-MAD (39 atoms): 207 s on 16 vCPUs (Intel Xeon).", "a search with the learned potential PET-MAD (39 atoms): 256 s on 32 vCPUs (Intel Xeon).", "PBEsol relaxation in VASP, 5 runs (39 atoms): 391 to 1,286 s each on 32 vCPUs (AMD EPYC, Intel Xeon).", "PBEsol forces on displaced atoms in VASP, 26 runs (39 atoms): 1,199 to 4,051 s each on 32 vCPUs (AMD EPYC, Intel Xeon).", "r²SCAN+rVV10 relaxation in VASP, 4 runs (39 atoms): 1,062 to 1,941 s each on 32 vCPUs (AMD EPYC, Intel Xeon).", "PBEsol permittivity and Born charges by perturbation theory in VASP, 4 runs (39 atoms): 2,516 to 5,764 s each on 32 vCPUs (AMD EPYC, Intel Xeon).", "r²SCAN+rVV10 forces on displaced atoms in VASP, 13 runs (39 atoms): 1,092 to 2,025 s each on 32 vCPUs (AMD EPYC, Intel Xeon).", "r²SCAN+rVV10 relaxation under constant forces in VASP, 4 runs (39 atoms): 856 to 2,971 s each on 32 vCPUs (AMD EPYC, Intel Xeon).", "PBEsol relaxation under constant forces in VASP, 4 runs (39 atoms): 275 to 410 s each on 32 vCPUs (AMD EPYC, Intel Xeon).", "LDA relaxation in VASP, 2 runs (39 atoms): 275 to 527 s each on 32 vCPUs (AMD EPYC, Intel Xeon).", "LDA forces on displaced atoms in VASP, 5 runs (39 atoms): 240 to 2,834 s each on 32 vCPUs (AMD EPYC, Intel Xeon).", "LDA permittivity and Born charges by perturbation theory in VASP, 2 runs (39 atoms): 2,201 to 3,345 s each on 32 vCPUs (AMD EPYC, Intel Xeon).", "LDA relaxation under constant forces in VASP, 4 runs (39 atoms): 257 to 531 s each on 32 vCPUs (AMD EPYC, Intel Xeon).", "r²SCAN+rVV10 levels on a fine mesh in VASP (39 atoms): 729 s on 32 vCPUs (Intel Xeon).", "PBEsol levels on a fine mesh in VASP, 2 runs (39 atoms): 571 to 807 s each on 32 vCPUs (AMD EPYC).", "LDA levels on a fine mesh in VASP (39 atoms): 540 s on 32 vCPUs (AMD EPYC).", "HSE06 single point in VASP (39 atoms): 843 s on 32 vCPUs (Intel Xeon).", "dielectric-dependent hybrid single point in VASP (39 atoms): 867 s on 32 vCPUs (AMD EPYC)."]}